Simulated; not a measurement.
{"formula": "LaBi5O9", "space_group": "Cm", "property": "Bader charges", "method": {"name": "r²SCAN, with Bader's analysis of the density", "program": "our DFT code", "known_error": "In our tests on over 100 crystals, our DFT code's and VASP's mean charges of an element differed by 0.01 e in the median, and by about 0.3 e at most, in perchlorates, where our DFT code's match a calculation with all the electrons."}, "notes": ["Sites are numbered by element in the order of the structure's list, and are given only where an element's atoms differ by 0.05 e or more.", "A Bader charge is not an oxidation state: in a salt it's usually smaller, and in an alloy it also counts how the atoms share the space.", "Our own script averages the atoms' charges, and gives any maximum of the density on a bond between two like atoms of a non-metal or metalloid to those atoms.", "The values leave out spin–orbit coupling.", "The remaining notes are on the crystal's structure and ground state.", "The gap in r²SCAN is typically 20 to 30% too narrow, by our tests."], "caution": "The crystal's structure or ground state is in some doubt; see the notes after the results.", "values": {"mean_charges_e": {"La": 2.2, "Bi": 1.85, "O": -1.27}, "charges_of_unlike_sites_e": {"Bi1": 1.79, "Bi2": 1.82, "Bi3": 1.97, "Bi4": 1.81, "Bi5": 1.88, "O1": -1.26, "O2": -1.29, "O3": -1.28, "O4": -1.29, "O5": -1.29, "O6": -1.29, "O7": -1.24, "O8": -1.26, "O9": -1.27}, "mean_basin_volumes_Å3": {"La": 18.1, "Bi": 21.2, "O": 14.7}}, "structure": {"cell": {"a": 18.819, "b": 3.968, "c": 6.908, "beta": 97.45}, "sites": [["La", "2a", 0, 0, 0], ["Bi", "2a", 0.1577, 0, 0.3979], ["Bi", "2a", 0.3307, 0, 0.0764], ["Bi", "2a", 0.4778, 0, 0.4919], ["Bi", "2a", 0.6626, 0, 0.8857], ["Bi", "2a", 0.8267, 0, 0.6267], ["O", "2a", 0.0484, 0, 0.3526], ["O", "2a", 0.1464, 0, 0.055], ["O", "2a", 0.2764, 0, 0.7711], ["O", "2a", 0.3619, 0, 0.4539], ["O", "2a", 0.4463, 0, 0.1402], ["O", "2a", 0.5516, 0, 0.8506], ["O", "2a", 0.6541, 0, 0.557], ["O", "2a", 0.8605, 0, 0.9573], ["O", "2a", 0.9445, 0, 0.6534]], "relaxed_in": "r²SCAN", "starting_structure": "a calculated one from the Materials Project"}, "ground_state": {"method": "r²SCAN", "program": "our DFT code", "energy_above_hull_meV_per_atom": 77, "magnetic_order": "none"}, "notes_on_the_results": {"notes": ["The remaining notes are on the crystal's structure and ground state.", "The crystal's relaxation moved far from the starting structure."]}, "run_times": {"this_property": ["Our DFT code, r²SCAN single point with Bader charges (15 atoms, 160 k-points): 12 s on 16 vCPUs (AMD EPYC)."]}}